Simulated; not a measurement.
{"formula": "NaSb3F10", "space_group": "P6_3", "property": "large polarons", "method": {"name": "r²SCAN, by Fröhlich's model and Feynman's solution of it, from the band masses, the Born charges and the vibrations at Γ", "program": "dft", "known_error": "In our tests on six simple semiconductors and halides, the electrons' coupling lay within 20% of the value that follows from measurements in five (listed by Devreese, arXiv:cond-mat/0004497) and was half of it in CuCl (whose measured phonon we took from memory), and holes, edges of d or f bands and compounds of Pb, Bi or Po weren't tested."}, "notes": ["Spin–orbit coupling is left out. Where an edge is made of the levels of Sb, other than s levels, it can change that carrier's mass severalfold, and the other values change with the mass.", "Masses are in electron masses, at the polar phonons' energy from each band edge, and α is the Fröhlich coupling. The model leaves out short-range forces, which can trap a carrier whatever its α.", "Here k is in the reciprocal vectors of the cell that is given.", "The remaining notes are on the crystal's structure and ground state.", "The gap of a halide in r²SCAN is typically 25 to 35% too narrow, by our tests."], "structure": {"cell": {"a": 8.226, "c": 7.634}, "sites": [["Na", "2b", "1/3", "2/3", 0], ["Sb", "6c", 0.1193, 0.3398, 0.4137], ["F", "2b", "1/3", "2/3", 0.4231], ["F", "6c", 0.0367, 0.5426, 0.8816], ["F", "6c", 0.1107, 0.8861, 0.8241], ["F", "6c", 0.1922, 0.3951, 0.1691]], "relaxed_in": "r²SCAN", "starting_structure": "a measured one from the Crystallography Open Database"}, "values": {"electron_frohlich_coupling": 6.68, "electron_polaron_binding_meV": null, "electron_polaron_mass_m_e": null, "hole_frohlich_coupling": 13.0, "hole_polaron_binding_meV": null, "hole_polaron_mass_m_e": null, "mean_longitudinal_polar_phonon_meV": 40}, "ground_state": {"method": "r²SCAN", "program": "dft", "energy_above_hull_meV_per_atom": 0, "magnetic_order": "none"}, "notes_on_the_results": {"notes": ["ε∞ is 2.53 and ε₀ is 11.1, and 1/ε∞ − 1/ε₀, as a mean over directions, is 0.298. The longitudinal polar modes that screen most lie between 16 and 73 meV. One mean stands for them only roughly.", "Electrons, at Γ: the conductivity mass is 1.2, and α uses ⟨√m⟩² = 1.4. Summed over the polar modes, α is 6.68, and with a mean phonon of 40 meV the length √(ħ/2mω) is 8.3 Å. The polaron is bound by 303 meV, and its mass is 49. With the band's anisotropy, the coupling is taken to add to the polaron's mass as α = 8.38 would in a round band. By direction and band, the masses run from about 0.80 to 6.3 or more, so one mass stands for them only roughly. The polaron's binding and mass count as no value, since so strongly coupled a carrier may well trap itself and hop, which a large polaron's model doesn't describe. Another valley at a point near k = (0.47, 0.03, 0.43), 0.08 eV further from the gap, is left out.", "Holes, at a point near k = (0, 0, 0.22): the conductivity mass is 5.1, and α uses ⟨√m⟩² = 5.2. Summed over the polar modes, α is 12.98, and with a mean phonon of 41 meV the length √(ħ/2mω) is 4.3 Å. The polaron is bound by 840 meV, and its mass is 2400. The polaron's binding and mass count as no value, since so strongly coupled a carrier may well trap itself and hop, which a large polaron's model doesn't describe. At 0.48 Å⁻¹ from this edge the band is still within 0.04 eV of it, where even the heaviest fitted mass would put it 0.14 eV away. So the band is flatter along that way than the model takes it to be, or has another valley there, and these carriers' values are rough."]}, "run_times": {"this_property": ["r²SCAN DFPT Γ-point phonons, permittivity and Born charges with their ground state (28 atoms, 3×3×3 k-mesh, further k-points of its own for the field's response): 98 s on 16 vCPUs (AMD EPYC).", "r²SCAN single point with band energies, 5 runs (28 atoms, 3×3×3 k-mesh): from 10 s (bands at 15 k-points) to 26 s (bands at 64 k-points) on 16 vCPUs (AMD EPYC), summing to 97 s.", "r²SCAN single point with band energies (28 atoms, 3×3×3 k-mesh, bands at 1 k-point): 18 s on 4 vCPUs (AMD EPYC).", "Together these used 53 vCPU-minutes."]}}